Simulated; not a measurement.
{"formula": "C16H17ClO6", "space_group": "C2", "property": "Bader charges", "method": {"name": "r²SCAN+rVV10, with Bader's analysis of the density", "program": "our DFT code", "known_error": "In our tests on over 100 crystals, our DFT code's and VASP's mean charges of an element differed by 0.01 e in the median, and by about 0.3 e at most, in perchlorates, where our DFT code's match a calculation with all the electrons."}, "notes": ["Sites are numbered by element in the order of the structure's list, and are given only where an element's atoms differ by 0.05 e or more.", "A Bader charge is not an oxidation state: in a salt it's usually smaller, and in an alloy it also counts how the atoms share the space.", "Our own script averages the atoms' charges, and gives any maximum of the density on a bond between two like atoms of a non-metal or metalloid to those atoms.", "The remaining notes are on the crystal's structure and ground state.", "In a crystal of molecules, the gap in r²SCAN+rVV10 was typically 35 to 45% narrower than by G₀W₀ in our tests."], "values": {"mean_charges_e": {"C": 0.31, "H": 0.14, "O": -1.19, "Cl": -0.3}, "charges_of_unlike_sites_e": {"C1": 0.43, "C2": 0.57, "C3": 1.61, "C4": -0.05, "C5": -0.06, "C6": 0.54, "C7": 0.43, "C8": -0.03, "C9": 1.62, "C10": 0.11, "C11": -0.03, "C12": -0.02, "C13": -0.04, "C14": -0.04, "C15": -0.03, "C16": -0.04, "H1": 0.63, "H2": 0.13, "H3": 0.63, "H4": 0.06, "H5": 0.07, "H6": 0.12, "H7": 0.04, "H8": 0.11, "H9": 0.1, "H10": 0.06, "H11": 0.05, "H12": 0.06, "H13": 0.09, "H14": 0.08, "H15": 0.06, "H16": 0.06, "H17": 0.08, "O1": -1.17, "O2": -1.14, "O3": -1.17, "O4": -1.25, "O5": -1.24, "O6": -1.15}, "mean_basin_volumes_Å3": {"C": 9.0, "H": 5.8, "O": 15.3, "Cl": 32.2}}, "structure": {"cell": {"a": 24.574, "b": 5.227, "c": 13.004, "beta": 116.92}, "sites": [["C", "4c", 0.0128, 0, 0.2172], ["C", "4c", 0.0445, 0.1509, 0.3288], ["C", "4c", 0.0701, 0.1157, 0.9613], ["C", "4c", 0.0555, 0.832, 0.1955], ["C", "4c", 0.0968, 0.3226, 0.049], ["C", "4c", 0.0827, 0.9635, 0.4258], ["C", "4c", 0.1082, 0.0907, 0.544], ["C", "4c", 0.1093, 0.7579, 0.2788], ["C", "4c", 0.1265, 0.7644, 0.6842], ["C", "4c", 0.1324, 0.8419, 0.4006], ["C", "4c", 0.1518, 0.3929, 0.8146], ["C", "4c", 0.1707, 0.5688, 0.7563], ["C", "4c", 0.1915, 0.2027, 0.8813], ["C", "4c", 0.2291, 0.5514, 0.7638], ["C", "4c", 0.2315, 0.8607, 0.1695], ["C", "4c", 0.25, 0.1878, 0.8898], ["H", "4c", -0.0138, 0.445, 0.624], ["H", "4c", 0.0239, 0.8857, 0.7805], ["H", "4c", 0.0048, 0.8182, 0.4079], ["H", "4c", 0.0402, 0.7646, 0.1078], ["H", "4c", 0.0687, 0.343, 0.0939], ["H", "4c", 0.0712, 0.1433, 0.5643], ["H", "4c", 0.0751, 0.2926, 0.3201], ["H", "4c", 0.0961, 0.5051, 1.0077], ["H", "4c", 0.1056, 0.4057, 0.8045], ["H", "4c", 0.1359, 0.2577, 0.5497], ["H", "4c", 0.1431, 0.271, 0.1106], ["H", "4c", 0.139, 0.6319, 0.2605], ["H", "4c", 0.154, 0.6853, 0.461], ["H", "4c", 0.177, 0.0644, 0.926], ["H", "4c", 0.1858, 0.8487, 0.1618], ["H", "4c", 0.219, 0.5402, 0.0573], ["H", "4c", 0.2432, 0.6868, 0.7175], ["O", "4c", -0.0003, 0.2713, 0.3513], ["O", "4c", 0.0154, 0.1843, 0.8755], ["O", "4c", 0.0457, 0.7534, 0.4267], ["O", "4c", 0.0757, 0.788, 0.6772], ["O", "4c", 0.0933, 0.9091, 0.9648], ["O", "4c", 0.1487, 0.9115, 0.6274], ["Cl", "4c", 0.1949, 0.0692, 0.4329]], "relaxed_in": "r²SCAN+rVV10", "starting_structure": "a measured one from the Crystallography Open Database"}, "ground_state": {"method": "r²SCAN+rVV10", "program": "our DFT code", "energy_above_hull_meV_per_atom": 221, "magnetic_order": "none"}, "notes_on_the_results": {"notes": ["The remaining notes are on the crystal's structure and ground state.", "Its volume ends 7% smaller than in the measured structure from which it began. The calculation leaves out thermal and zero-point expansion."]}, "run_times": {"this_property": ["Our DFT code, r²SCAN+rVV10 single point with Bader charges (80 atoms, 60 k-points): 83 s on 16 vCPUs (Intel Xeon)."]}}